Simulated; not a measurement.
{"formula": "MnNi6Zn3", "space_group": "P2_1/m", "property": "plasma frequency and Fermi velocity", "method": {"name": "r²SCAN", "program": "The DFT code and BoltzTraP2 26.3.1", "known_error": "In our tests on 28 metals, its plasma frequencies missed the measured ones by 13% in the median and were mostly too high, most of all in the magnets Fe and FeSn, at 1.7 and 2.6 times the measured."}, "notes": ["BoltzTraP2 interpolated the bands from 13924 irreducible k-points. The sums over the Fermi surface are at 300 K, without spin–orbit coupling. The plasma frequency is Drude's, unscreened. All electrons are taken to have one mean free path λ, which isn't calculated. Correlations that make electrons heavier are left out.", "These are the figures of the magnetic order that is given, and can change much with that order.", "The remaining notes are on the crystal's structure and ground state.", "r²SCAN can give a metal moments that are too large, or that the real one lacks, and can choose the wrong order."], "caution": "The crystal's structure or ground state is in some doubt; see the notes after the results.", "values": {"plasma_frequency_eV": 4.47, "rms_fermi_velocity_1e5_m_per_s": 4.27, "resistivity_times_mean_free_path_1e-16_ohm_m2": 13.1, "lowest_plasma_frequency_eV": 4.05, "highest_plasma_frequency_eV": 4.87, "resistivity_times_mean_free_path_along_best_axis_1e-16_ohm_m2": 11.8, "resistivity_times_mean_free_path_along_worst_axis_1e-16_ohm_m2": 15.9, "spin_polarisation_of_current_percent": 69}, "structure": {"cell": {"a": 7.647, "b": 3.7, "c": 8.127, "beta": 94.69}, "sites": [["Mn", "2e", 0.054, 0.25, 0.3918], ["Ni", "2e", 0.1484, 0.25, 0.7045], ["Ni", "2e", 0.3545, 0.25, 0.3012], ["Ni", "2e", 0.5492, 0.25, 0.8978], ["Ni", "2e", 0.7485, 0.25, 0.5], ["Ni", "2e", 0.8494, 0.25, 0.7957], ["Ni", "2e", 0.9507, 0.25, 0.0931], ["Zn", "2e", 0.2495, 0.25, 0.0099], ["Zn", "2e", 0.4474, 0.25, 0.6009], ["Zn", "2e", 0.6532, 0.25, 0.1961]], "relaxed_in": "r²SCAN", "starting_structure": "a calculated one from the Alexandria database"}, "ground_state": {"method": "r²SCAN", "program": "dft", "energy_above_hull_meV_per_atom": 46, "magnetic_order": "ferromagnetic", "kind_of_order_is_decided_in_this_method": false}, "notes_on_the_results": {"notes": ["The plasma frequency is 4.87 eV at 19° from [101], 4.44 along b and 4.05 at 15° from [10−1], with a root mean square of 4.47.", "The resistivity times λ is 11.8 × 10⁻¹⁶ Ω m² at 19° from the normal to the bc plane, 12.2 along b and 15.9 at 19° from c, with a harmonic mean of 13.1.", "The mean plasma frequency is 4.11 eV for the majority spin and 1.76 eV for the minority spin, which add in squares. In these sums the two spins have 0.17 and 0.31 states per eV and atom, with root-mean-square velocities of 6.68 and 2.08 × 10⁵ m/s. With one relaxation time, the current's spin polarisation is 69%, in favour of the majority spin.", "The remaining notes are on the crystal's structure and ground state.", "The crystal's relaxation moved far from the starting structure.", "The magnetic order is undecided, since the lowest states are too close to rank with confidence."]}, "run_times": {"this_property": ["r²SCAN single point with band energies, 93 runs (20 atoms, 432 k-points, spin-polarised): from 49 s (bands at 160 k-points) to 6.3 min (bands at 270 k-points) on 16 vCPUs, summing to 4.7 h.", "BoltzTraP2, band interpolation and Boltzmann transport, 4 runs (20 atoms, 22 bands): from 6 s (96 irreducible k-points) to 25 s (1,781 irreducible k-points) on 4 vCPUs (AMD EPYC), summing to 53 s.", "BoltzTraP2, band interpolation and Boltzmann transport, 2 runs (20 atoms, 22 bands): 84 s (5,125 irreducible k-points) and 7.6 min (13,924 irreducible k-points) on 32 vCPUs.", "Together these used 80 vCPU-hours."]}}